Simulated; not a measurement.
{"formula": "CsAlSiO4", "space_group": "Pna2_1", "property": "infrared spectrum", "method": {"name": "r²SCAN, from the harmonic vibrations at Γ and the Born charges", "program": "dft", "known_error": "In our tests of r²SCAN on 200 measured infrared and Raman lines of 41 crystals, half of the frequencies were within 1.6% and nine in ten within 7%, soft ones worst, but no intensity was compared with a measurement."}, "notes": ["By symmetry, the optical modes are 21A2, seen in Raman spectra alone; and 20A1 + 20B1 + 20B2, seen in both Raman and infrared spectra.", "Only a few kinds of bond are examined in naming a mode's motion, so it may also stretch others.", "The lines are at their harmonic, transverse frequencies. Stability away from Γ wasn't calculated. Intensities are areas, averaged over directions and for a mole of the formula as it's written. A relative one has the largest as 100, and is null where symmetry forbids the line. Brackets give the direction of the field that is absorbed. Only the main shares of the kinetic energy are given.", "The remaining notes are on the crystal's structure and ground state.", "The gap in r²SCAN is typically 20 to 30% too narrow, by our tests."], "structure": {"cell": {"a": 8.936, "b": 9.446, "c": 5.436}, "sites": [["Cs", "4a", -0.0007, 0.2017, 0], ["Al", "4a", 0.1834, 0.4158, 0.4912], ["Si", "4a", 0.1899, 0.5846, 0.991], ["O", "4a", 0.0098, 0.5883, 0.9908], ["O", "4a", 0.2476, 0.2438, 0.4552], ["O", "4a", 0.2517, 0.487, 0.766], ["O", "4a", 0.2519, 0.5192, 0.2484]], "relaxed_in": "r²SCAN", "starting_structure": "a calculated one from the Materials Project"}, "values": {"infrared_active_lines": 60, "strongest_line_cm-1": 961, "its_intensity_km_per_mol": 982, "total_intensity_km_per_mol": 4442, "highest_polar_longitudinal_frequency_cm-1": 1162, "lines": [{"frequency_cm-1": 45, "symmetry": "A1 (∥ c)", "relative_intensity": 0, "raman_active": true, "kinetic_energy": "Cs 49%, O 35%"}, {"frequency_cm-1": 45, "symmetry": "A2", "relative_intensity": null, "raman_active": true, "kinetic_energy": "Cs 55%, O 39%"}, {"frequency_cm-1": 49, "symmetry": "B1 (∥ a)", "relative_intensity": 0, "raman_active": true, "kinetic_energy": "Cs 100%"}, {"frequency_cm-1": 53, "symmetry": "B2 (∥ b)", "relative_intensity": 0, "raman_active": true, "kinetic_energy": "Cs 95%"}, {"frequency_cm-1": 56, "symmetry": "A2", "relative_intensity": null, "raman_active": true, "kinetic_energy": "Cs 55%, O 38%"}, {"frequency_cm-1": 57, "symmetry": "A1 (∥ c)", "relative_intensity": 0, "raman_active": true, "kinetic_energy": "Cs 93%"}, {"frequency_cm-1": 58, "symmetry": "B1 (∥ a)", "relative_intensity": 0, "raman_active": true, "kinetic_energy": "Cs 98%"}, {"frequency_cm-1": 60, "symmetry": "B2 (∥ b)", "relative_intensity": 0, "raman_active": true, "kinetic_energy": "Cs 77%, O 20%"}, {"frequency_cm-1": 62, "symmetry": "A1 (∥ c)", "relative_intensity": 0, "raman_active": true, "kinetic_energy": "Cs 51%, O 33%"}, {"frequency_cm-1": 64, "symmetry": "A2", "relative_intensity": null, "raman_active": true, "kinetic_energy": "Cs 98%"}, {"frequency_cm-1": 70, "symmetry": "A2", "relative_intensity": null, "raman_active": true, "kinetic_energy": "Cs 68%, O 28%"}, {"frequency_cm-1": 72, "symmetry": "B1 (∥ a)", "relative_intensity": 3, "raman_active": true, "kinetic_energy": "O 41%, Cs 38%"}, {"frequency_cm-1": 75, "symmetry": "A1 (∥ c)", "relative_intensity": 3, "raman_active": true, "kinetic_energy": "Cs 42%, O 40%"}, {"frequency_cm-1": 78, "symmetry": "A2", "relative_intensity": null, "raman_active": true, "kinetic_energy": "O 56%, Cs 23%"}, {"frequency_cm-1": 81, "symmetry": "B2 (∥ b)", "relative_intensity": 4, "raman_active": true, "kinetic_energy": "Cs 50%, O 30%"}, {"frequency_cm-1": 100, "symmetry": "A1 (∥ c)", "relative_intensity": 0, "raman_active": true, "kinetic_energy": "O 85%"}, {"frequency_cm-1": 103, "symmetry": "B2 (∥ b)", "relative_intensity": 0, "raman_active": true, "kinetic_energy": "O 80%, Cs 19%"}, {"frequency_cm-1": 106, "symmetry": "B1 (∥ a)", "relative_intensity": 0, "raman_active": true, "kinetic_energy": "O 68%"}, {"frequency_cm-1": 113, "symmetry": "B2 (∥ b)", "relative_intensity": 0, "raman_active": true, "kinetic_energy": "O 58%, Si 21%, Al 20%"}, {"frequency_cm-1": 126, "symmetry": "B2 (∥ b)", "relative_intensity": 0, "raman_active": true, "kinetic_energy": "O 95%"}, {"frequency_cm-1": 140, "symmetry": "B1 (∥ a)", "relative_intensity": 0, "raman_active": true, "kinetic_energy": "O 90%"}, {"frequency_cm-1": 149, "symmetry": "B2 (∥ b)", "relative_intensity": 0, "raman_active": true, "kinetic_energy": "O 92%"}, {"frequency_cm-1": 162, "symmetry": "B2 (∥ b)", "relative_intensity": 0, "raman_active": true, "kinetic_energy": "O 55%, Si 22%, Al 20%"}, {"frequency_cm-1": 189, "symmetry": "A1 (∥ c)", "relative_intensity": 0, "raman_active": true, "kinetic_energy": "O 62%, Si 20%, Al 18%"}, {"frequency_cm-1": 196, "symmetry": "A2", "relative_intensity": null, "raman_active": true, "kinetic_energy": "O 94%"}, {"frequency_cm-1": 220, "symmetry": "A1 (∥ c)", "relative_intensity": 0, "raman_active": true, "kinetic_energy": "O 82%"}, {"frequency_cm-1": 222, "symmetry": "B1 (∥ a)", "relative_intensity": 0, "raman_active": true, "kinetic_energy": "O 89%"}, {"frequency_cm-1": 231, "symmetry": "A1 (∥ c)", "relative_intensity": 2, "raman_active": true, "kinetic_energy": "O 95%"}, {"frequency_cm-1": 253, "symmetry": "B1 (∥ a)", "relative_intensity": 0, "raman_active": true, "kinetic_energy": "O 94%"}, {"frequency_cm-1": 255, "symmetry": "A2", "relative_intensity": null, "raman_active": true, "kinetic_energy": "O 73%, Si 22%"}, {"frequency_cm-1": 269, "symmetry": "A2", "relative_intensity": null, "raman_active": true, "kinetic_energy": "O 86%"}, {"frequency_cm-1": 286, "symmetry": "B1 (∥ a)", "relative_intensity": 2, "raman_active": true, "kinetic_energy": "O 74%, Si 18%"}, {"frequency_cm-1": 310, "symmetry": "A2", "relative_intensity": null, "raman_active": true, "kinetic_energy": "O 69%, Al 22%"}, {"frequency_cm-1": 323, "symmetry": "B1 (∥ a)", "relative_intensity": 0, "raman_active": true, "kinetic_energy": "O 87%"}, {"frequency_cm-1": 328, "symmetry": "A2", "relative_intensity": null, "raman_active": true, "kinetic_energy": "O 78%, Al 22%"}, {"frequency_cm-1": 341, "symmetry": "B1 (∥ a)", "relative_intensity": 1, "raman_active": true, "kinetic_energy": "O 68%, Al 25%"}, {"frequency_cm-1": 344, "symmetry": "A1 (∥ c)", "relative_intensity": 3, "raman_active": true, "kinetic_energy": "O 86%"}, {"frequency_cm-1": 351, "symmetry": "A2", "relative_intensity": null, "raman_active": true, "kinetic_energy": "O 49%, Al 32%, Si 18%"}, {"frequency_cm-1": 354, "symmetry": "B2 (∥ b)", "relative_intensity": 0, "raman_active": true, "kinetic_energy": "O 95%"}, {"frequency_cm-1": 373, "symmetry": "A1 (∥ c)", "relative_intensity": 1, "raman_active": true, "kinetic_energy": "O 66%, Al 21%"}, {"frequency_cm-1": 377, "symmetry": "B1 (∥ a)", "relative_intensity": 9, "raman_active": true, "kinetic_energy": "Al 50%, O 37%"}, {"frequency_cm-1": 382, "symmetry": "A2", "relative_intensity": null, "raman_active": true, "kinetic_energy": "O 78%"}, {"frequency_cm-1": 384, "symmetry": "A1 (∥ c)", "relative_intensity": 3, "raman_active": true, "kinetic_energy": "O 71%, Al 27%"}, {"frequency_cm-1": 390, "symmetry": "B2 (∥ b)", "relative_intensity": 3, "raman_active": true, "kinetic_energy": "O 75%, Al 21%"}, {"frequency_cm-1": 408, "symmetry": "A2", "relative_intensity": null, "raman_active": true, "kinetic_energy": "O 75%"}, {"frequency_cm-1": 420, "symmetry": "B2 (∥ b)", "relative_intensity": 31, "raman_active": true, "kinetic_energy": "O 65%, Al 26%"}, {"frequency_cm-1": 423, "symmetry": "A1 (∥ c)", "relative_intensity": 1, "raman_active": true, "kinetic_energy": "O 67%, Al 20%"}, {"frequency_cm-1": 426, "symmetry": "A1 (∥ c)", "relative_intensity": 31, "raman_active": true, "kinetic_energy": "O 74%"}, {"frequency_cm-1": 442, "symmetry": "A2", "relative_intensity": null, "raman_active": true, "kinetic_energy": "O 46%, Al 41%"}, {"frequency_cm-1": 442, "symmetry": "B1 (∥ a)", "relative_intensity": 0, "raman_active": true, "kinetic_energy": "O 93%"}, {"frequency_cm-1": 448, "symmetry": "B2 (∥ b)", "relative_intensity": 7, "raman_active": true, "kinetic_energy": "O 86%"}, {"frequency_cm-1": 528, "symmetry": "B2 (∥ b)", "relative_intensity": 1, "raman_active": true, "kinetic_energy": "O 50%, Al 44%"}, {"frequency_cm-1": 542, "symmetry": "B1 (∥ a)", "relative_intensity": 11, "raman_active": true, "kinetic_energy": "Al 57%, O 34%"}, {"frequency_cm-1": 589, "symmetry": "A2", "relative_intensity": null, "raman_active": true, "kinetic_energy": "Si 39%, O 31%, Al 30%"}, {"frequency_cm-1": 593, "symmetry": "B1 (∥ a)", "relative_intensity": 27, "raman_active": true, "kinetic_energy": "O 57%, Si 37%"}, {"frequency_cm-1": 600, "symmetry": "B2 (∥ b)", "relative_intensity": 0, "raman_active": true, "kinetic_energy": "Si 50%, O 28%, Al 22%"}, {"frequency_cm-1": 663, "symmetry": "A1 (∥ c)", "relative_intensity": 0, "raman_active": true, "kinetic_energy": "Al 47%, Si 41%"}, {"frequency_cm-1": 663, "symmetry": "B1 (∥ a)", "relative_intensity": 0, "raman_active": true, "kinetic_energy": "Si 44%, Al 41%, O 16%"}, {"frequency_cm-1": 667, "symmetry": "B2 (∥ b)", "relative_intensity": 1, "raman_active": true, "kinetic_energy": "Al 43%, Si 39%, O 17%"}, {"frequency_cm-1": 673, "symmetry": "A1 (∥ c)", "relative_intensity": 3, "raman_active": true, "kinetic_energy": "Al 47%, Si 33%, O 19%"}, {"frequency_cm-1": 676, "symmetry": "B2 (∥ b)", "relative_intensity": 1, "raman_active": true, "kinetic_energy": "Al 47%, Si 32%, O 20%"}, {"frequency_cm-1": 678, "symmetry": "A2", "relative_intensity": null, "raman_active": true, "kinetic_energy": "Al 47%, Si 31%, O 22%"}, {"frequency_cm-1": 682, "symmetry": "B1 (∥ a)", "relative_intensity": 0, "raman_active": true, "kinetic_energy": "Al 46%, Si 30%, O 24%"}, {"frequency_cm-1": 722, "symmetry": "A1 (∥ c)", "relative_intensity": 0, "raman_active": true, "kinetic_energy": "Al 38%, Si 34%, O 27%"}, {"frequency_cm-1": 751, "symmetry": "A2", "relative_intensity": null, "raman_active": true, "kinetic_energy": "Al 38%, O 33%, Si 29%"}, {"frequency_cm-1": 961, "symmetry": "B1 (∥ a)", "relative_intensity": 0, "raman_active": true, "kinetic_energy": "O 68%, Si 29%", "motion": "stretches Si–O"}, {"frequency_cm-1": 961, "symmetry": "B2 (∥ b)", "relative_intensity": 0, "raman_active": true, "kinetic_energy": "O 69%, Si 29%", "motion": "stretches Si–O"}, {"frequency_cm-1": 961, "symmetry": "A1 (∥ c)", "relative_intensity": 100, "raman_active": true, "kinetic_energy": "O 69%, Si 28%", "motion": "stretches Si–O"}, {"frequency_cm-1": 961, "symmetry": "A2", "relative_intensity": null, "raman_active": true, "kinetic_energy": "O 68%, Si 29%", "motion": "stretches Si–O"}, {"frequency_cm-1": 977, "symmetry": "A1 (∥ c)", "relative_intensity": 0, "raman_active": true, "kinetic_energy": "O 81%, Si 17%", "motion": "stretches Si–O"}, {"frequency_cm-1": 986, "symmetry": "B2 (∥ b)", "relative_intensity": 72, "raman_active": true, "kinetic_energy": "O 76%, Si 20%", "motion": "stretches Si–O"}, {"frequency_cm-1": 1006, "symmetry": "A2", "relative_intensity": null, "raman_active": true, "kinetic_energy": "O 78%, Si 18%", "motion": "stretches Si–O"}, {"frequency_cm-1": 1028, "symmetry": "B1 (∥ a)", "relative_intensity": 43, "raman_active": true, "kinetic_energy": "O 78%", "motion": "stretches Si–O"}, {"frequency_cm-1": 1035, "symmetry": "A1 (∥ c)", "relative_intensity": 0, "raman_active": true, "kinetic_energy": "O 77%, Si 20%", "motion": "stretches Si–O"}, {"frequency_cm-1": 1045, "symmetry": "B1 (∥ a)", "relative_intensity": 28, "raman_active": true, "kinetic_energy": "O 77%, Si 16%", "motion": "stretches Si–O"}, {"frequency_cm-1": 1057, "symmetry": "B2 (∥ b)", "relative_intensity": 32, "raman_active": true, "kinetic_energy": "O 87%", "motion": "stretches Si–O"}, {"frequency_cm-1": 1061, "symmetry": "A1 (∥ c)", "relative_intensity": 0, "raman_active": true, "kinetic_energy": "O 87%", "motion": "stretches Si–O"}, {"frequency_cm-1": 1070, "symmetry": "A2", "relative_intensity": null, "raman_active": true, "kinetic_energy": "O 84%", "motion": "stretches Si–O"}, {"frequency_cm-1": 1117, "symmetry": "A2", "relative_intensity": null, "raman_active": true, "kinetic_energy": "O 73%, Si 24%", "motion": "stretches Si–O"}, {"frequency_cm-1": 1124, "symmetry": "B2 (∥ b)", "relative_intensity": 0, "raman_active": true, "kinetic_energy": "O 75%, Si 21%", "motion": "stretches Si–O"}, {"frequency_cm-1": 1127, "symmetry": "B1 (∥ a)", "relative_intensity": 23, "raman_active": true, "kinetic_energy": "O 78%, Si 19%", "motion": "stretches Si–O"}]}, "ground_state": {"method": "r²SCAN", "program": "dft", "energy_above_hull_meV_per_atom": 0, "magnetic_order": "none"}, "notes_on_the_results": {"notes": ["The Born charges, as means over directions and each element's atoms, are 1.33 for Cs, 2.72 for Al, 3.09 for Si and −1.78 for O. A line's dipole needn't follow from the mean Born charges, since their principal values run from −2.86 to −1.21 for O."]}, "run_times": {"this_property": ["r²SCAN DFPT Γ-point phonons, permittivity and Born charges with their ground state (28 atoms, 24 k-points, further k-points of its own for the field's response): 80 s on 16 vCPUs (Intel Xeon)."]}}